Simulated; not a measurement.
{"formula": "BaMgF4", "space_group": "Cmc2_1", "property": "quasiparticle band gap", "method": {"name": "G₀W₀ from r²SCAN, without phonons or spin–orbit coupling, but for the values that name the coupling", "program": "dft", "known_error": "In our tests on 11 crystals to which it gave over 7 eV, G₀W₀ from r²SCAN missed the measured band gap by 0.45 eV on average and by up to 0.9, and was too wide in all five oxides and too narrow in three of four fluorides."}, "notes": ["For the gap with spin–orbit coupling, each band edge is moved as the coupling moves it in r²SCAN.", "Excitons absorb light below this gap: in our calculations on halides by 0.1 eV in a network with a narrow gap, as in PbI₂, and by 0.5 to 2.3 eV where the gap is wide or the complexes are separate, as in NaCl, LiF and Cs₂TiBr₆.", "The DFT code gives the quasiparticle levels, and our own scripts extrapolate them in plane waves and k-points and interpolate them onto a denser mesh of k-points.", "Coordinates of k are in the reciprocal axes of the conventional cell."], "caution": "Some of these results are doubtful; see the notes after them.", "structure": {"cell": {"a": 4.124, "b": 14.477, "c": 5.819}, "sites": [["Ba", "4a", 0, 0.148, 0], ["Mg", "4a", 0, 0.4141, 0.0366], ["F", "4a", 0, 0.079, 0.5453], ["F", "4a", 0, 0.3039, 0.2337], ["F", "4a", 0, 0.333, 0.772], ["F", "4a", 0, 0.4753, 0.3462]], "relaxed_in": "r²SCAN", "starting_structure": "a measured one from the Crystallography Open Database"}, "values": {"band_gap_eV": 11.59, "gap_type": "direct, or nearly so", "valence_top_at": "Γ", "conduction_bottom_at": "Γ", "least_direct_gap_eV": 11.59, "numerical_error_eV": 0.15, "quasiparticle_weight_at_valence_top": 0.81, "quasiparticle_weight_at_conduction_bottom": 0.89, "gap_between_the_same_states_in_r²SCAN_eV": 8.03, "gap_between_the_same_states_with_bare_exchange_eV": 19.2, "band_gap_with_spin_orbit_eV": 11.55, "least_direct_gap_with_spin_orbit_eV": 11.55}, "measured": ["Measured: optical gap 9.5 eV (absorption onset from transmission and excitation spectra)."], "ground_state": {"method": "r²SCAN", "program": "dft", "energy_above_hull_meV_per_atom": 4, "band_gap_eV": 8.0, "magnetic_order": "none"}, "notes_on_the_results": {"notes": ["Other k-points, in another valley or along a flat band, lie so near an edge in energy that whether the gap is direct is too close to tell. Taken at face value, the valence band is 0.01 eV lower at the zone-boundary point k = (0.5, 0.5, 0.5) than at Γ.", "In r²SCAN the valence-band top lies elsewhere, at a point near k = (0.46, 0.02, 0). G₀W₀ puts the band there 0.06 eV below its own top.", "On 48 k-points, with the screening and the empty bands cut off at 100 eV, G₀W₀'s gap is an unconverged 10.85 eV. Extrapolating the mesh, from 32 and 48 points, changes that by −0.02 eV. Extrapolating the basis, by runs with harder PAW files and cutoffs of up to 260 eV on a coarser mesh, and by a remainder that is fitted to higher cutoffs in small cells, changes it by +0.76 eV. The numerical error is about ±0.15 eV, mostly from the basis.", "Leaving out phonons usually makes so wide a gap wider than the real one, but G₀W₀ itself can fall short here, and the two errors then partly cancel: against measured gaps with the phonons' narrowing removed, G₀W₀ from r²SCAN was 0.3 eV too narrow in MgO and 0.9 in LiF.", "Spin–orbit coupling changes r²SCAN's gap by under 0.02 eV."]}, "run_times": {"this_property": ["G₀W₀@r²SCAN quasiparticle energies with their ground state, 4 runs (12 atoms): from 10 s (2×2×2 k-mesh, 442 bands, 100 eV screening cutoff) to 74 s (2×2×2 k-mesh, 884 bands, 165 eV screening cutoff) on 4 vCPUs, summing to 2.5 min.", "G₀W₀@r²SCAN quasiparticle energies with their ground state, 2 runs (12 atoms): 49 s (2×2×2 k-mesh, 1,702 bands, 260 eV screening cutoff) and 64 s (48 k-points, 442 bands, 100 eV screening cutoff) on 16 vCPUs (Intel Xeon).", "r²SCAN single point with band energies, 2 runs (12 atoms, 48 k-points): 12 s (bands at 2 k-points) and 16 s (bands at 12 k-points) on 4 vCPUs (Intel Xeon).", "r²SCAN+SOC single point with band energies (12 atoms, 48 k-points, with a search for the band edges over many further k-points): 58 s on 4 vCPUs (Intel Xeon Platinum 8488C).", "Together these used 46 vCPU-minutes."]}}